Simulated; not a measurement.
{"formula": "Sc4InGeN2", "space_group": "P-6m2", "property": "plasma frequency and Fermi velocity", "method": {"name": "r²SCAN", "program": "The DFT code and BoltzTraP2 26.3.1", "known_error": "In our tests on 28 metals, its plasma frequencies missed the measured ones by 13% in the median and were mostly too high, most of all in the magnets Fe and FeSn, at 1.7 and 2.6 times the measured."}, "notes": ["BoltzTraP2 interpolated the bands from 132 irreducible k-points. The sums over the Fermi surface are at 300 K, without spin–orbit coupling. The plasma frequency is Drude's, unscreened. All electrons are taken to have one mean free path λ, which isn't calculated. Correlations that make electrons heavier are left out."], "structure": {"cell": {"a": 3.254, "c": 14.162}, "sites": [["Sc", "2g", 0, 0, 0.348], ["Sc", "2h", "1/3", "2/3", 0.1773], ["In", "1a", 0, 0, 0], ["Ge", "1d", "1/3", "2/3", 0.5], ["N", "2i", "2/3", "1/3", 0.2615]], "relaxed_in": "r²SCAN", "starting_structure": "a calculated one from the Open Quantum Materials Database"}, "values": {"plasma_frequency_eV": 3.93, "rms_fermi_velocity_1e5_m_per_s": 4.69, "resistivity_times_mean_free_path_1e-16_ohm_m2": 15.9, "lowest_plasma_frequency_eV": 1.18, "highest_plasma_frequency_eV": 4.74, "resistivity_times_mean_free_path_along_best_axis_1e-16_ohm_m2": 11.1, "resistivity_times_mean_free_path_along_worst_axis_1e-16_ohm_m2": 125}, "ground_state": {"method": "r²SCAN", "program": "dft", "energy_above_hull_meV_per_atom": 81, "magnetic_order": "none"}, "notes_on_the_results": {"notes": ["The plasma frequency is 4.74 eV in the ab plane and 1.18 along c, with a root mean square of 3.93. On their own k-mesh, these sums have 0.44 states per eV and atom at the Fermi level.", "The resistivity times λ is 11.1 × 10⁻¹⁶ Ω m² in the ab plane and 125 along c, with a harmonic mean of 15.9."]}, "run_times": {"this_property": ["r²SCAN single point with band energies, 2 runs (8 atoms, 432 k-points): 17 s (bands at 72 k-points) and 24 s (bands at 132 k-points) on 4 vCPUs (AMD EPYC).", "r²SCAN single point with band energies (8 atoms, 432 k-points, bands at 320 k-points): 17 s on 16 vCPUs (AMD EPYC).", "BoltzTraP2, band interpolation and Boltzmann transport, 2 runs (8 atoms, 5 bands): 5 s (72 irreducible k-points) and 5 s (132 irreducible k-points) on 4 vCPUs (AMD EPYC).", "Together these used 7.9 vCPU-minutes."]}}